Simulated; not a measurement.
{"formula": "Tl3Bi3PuS8", "space_group": "R-3m", "property": "electric field gradients and quadrupole couplings", "method": {"name": "r²SCAN+rVV10", "program": "dft", "known_error": "In our tests on 74 crystals, none a known magnet or with a U, 83 quadrupole couplings lay typically 10% from the measured ones, but small ones can be far off, and in four salts with nearly degenerate d orbitals Fe's Mössbauer splittings were mostly 1.6 to 3 times too large."}, "notes": ["The gradients are for atoms at rest. Vzz is the tensor's principal value of largest size. A coupling is the size of eQVzz/h, for the isotope's tabulated quadrupole moment Q (Stone, IAEA, INDC(NDS)-0833, 2021, and for Bi arXiv:2503.19488). A site's number counts its element's sites in the structure's order. The gradients are calculated with harder PAW data than usual, which can change the gradients at elements other than Bi by about a tenth.", "Spin–orbit coupling is left out, which can move the gradients at and beside Tl, Bi and Pu. In our tests it moved some heavy elements' by next to nothing, and Bi's in Bi₂Se₃ by over half.", "The gradients are those of the magnetic state, whose order, uneven filling of the orbitals or slight distortion can give a site a gradient or an asymmetry that the structure's symmetry forbids. Where it makes a site's atoms differ, the largest is given. An NQR line leaves out the hyperfine field of that order, which would split it.", "The remaining notes are on the crystal's structure and ground state.", "A partly filled 5f shell has several states in r²SCAN, and a calculation can end in one that is up to 0.1 eV per atom above the lowest, with another gap and another ranking of the magnetic orders.", "r²SCAN puts the filled 5f levels of plutonium too high and the empty ones too low, so the real gap may be much wider than r²SCAN's.", "r²SCAN+rVV10 can choose the wrong magnetic order, or give one to a crystal that really has none."], "caution": "Some of these results are doubtful; see the notes after them.", "values": {"sites": {"Tl": {"Vzz_1e21_V_per_m2": -7.62, "asymmetry": 0.13}, "Bi": {"Vzz_1e21_V_per_m2": 5.31, "asymmetry": 0.94, "Vzz_axis": "at right angles to c", "isotope": "209Bi", "quadrupole_coupling_size_MHz": 54.2, "highest_NQR_line_MHz": 8.34}, "Pu": {"Vzz_1e21_V_per_m2": null}, "S1": {"Vzz_1e21_V_per_m2": 0.027, "asymmetry": 0.07, "isotope": "33S", "quadrupole_coupling_size_MHz": 0.046, "highest_NQR_line_MHz": 0.023}, "S2": {"Vzz_1e21_V_per_m2": -6.54, "asymmetry": 0.16, "isotope": "33S", "quadrupole_coupling_size_MHz": 11.0, "highest_NQR_line_MHz": 5.51}}}, "structure": {"cell": {"a": 8.096, "c": 22.296}, "sites": [["Tl", "9d", 0.5, 0, 0.5], ["Bi", "9e", 0.5, 0, 0], ["Pu", "3a", 0, 0, 0], ["S", "6c", 0, 0, 0.2624], ["S", "18h", 0.1599, 0.8401, 0.0682]], "relaxed_in": "r²SCAN+rVV10", "starting_structure": "a calculated one from the Alexandria database"}, "ground_state": {"method": "r²SCAN+rVV10", "program": "dft", "energy_above_hull_meV_per_atom": 27, "magnetic_order": "antiferromagnetic"}, "notes_on_the_results": {"notes": ["In 10²¹ V/m², Vzz comes out as −0.79 (asymmetry 0.07) at Pu. That isn't given as a value, since the f shell may be partly filled, and this calculation can't be relied on for which of its orbitals are filled.", "By Löwdin's projections, Bi's p orbital along the axis of Vzz holds 0.69 electrons, and the two across it 0.72 each on average. These counts move charge from anions to cations, so they compare only between sites with like neighbours, and to about 0.03 electron. In our tests an imbalance of under 0.2 electron followed the gradient poorly.", "Where the asymmetry is near 1, Vzz's sign and axis say little.", "The remaining notes are on the crystal's structure and ground state.", "The ground state's moments on plutonium are the spins alone, without the orbital moments that spin–orbit coupling brings. The real moments on plutonium, and their order, may be quite different, or they may vanish.", "The spins lie 8.1 Å or more apart and hardly couple, so they would be paramagnetic at all but the lowest temperatures.", "The ground state's band edges weren't searched for again with spin–orbit coupling, so its gap with that may be too wide."]}, "run_times": {"this_property": ["r²SCAN+rVV10 single point with electric field gradients (30 atoms, 64 k-points, spin-polarised, 800 eV cutoff): 10 min on 32 vCPUs (Intel Xeon).", "r²SCAN+rVV10 single point (30 atoms, 64 k-points, spin-polarised): 73 s on 16 vCPUs (AMD EPYC).", "Together these used 5.9 vCPU-hours."]}}